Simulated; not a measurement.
{"formula": "NiC8H12S4", "space_group": "P-1", "property": "orbital make-up of the electronic states", "method": {"name": "r²SCAN+rVV10, with Löwdin's projections of the states", "program": "our DFT code", "known_error": "In our tests on 61 crystals, our DFT code and VASP agreed within 0.05 eV on a centre and 1 point on a share nine times in ten, but another choice of orbitals often changes a share by 10 to 60% of itself, and typically moves a centre by 0.1 eV, or by 0.3 for an early metal's d and 0.7 for a metal's p."}, "notes": ["Our DFT code projects the states on free atoms' orbitals, made orthogonal by Löwdin's method, and our own script averages over energy, so counts and shares are approximate.", "A shell's centre is the mean energy of the middle 80% of its filled states, over all its element's atoms, and its marks are the means around their 10% and 90% points. Its count includes its share of the bonds, so a formally empty shell has one too.", "Energies are from the valence-band top, and states are counted down to −12 eV, or −17 for C 2p and S 3p. A shell may have gaps between its marks, so its centre is a mean and needn't be a level. Weight in a distant band can pull a mark far out, and the centre too.", "The shares of the highest filled and the lowest empty state are means over any states that are degenerate with them. Those within 0.3 eV can differ, since a flatter band nearby can outweigh that state.", "The rest of the states lies in shells that aren't named, such as most elements' outer s, or in no orbital, as between the atoms. Most metals' empty p shells aren't projected on, so their neighbours' counts and shares take in part of that weight."], "caution": "The crystal's structure or ground state is in some doubt; see the notes after the results.", "values": {"filled_shells": {"Ni 3d": {"electrons_per_atom": 8.6, "centre_eV": -2.15, "lower_mark_eV": -4.3, "upper_mark_eV": -0.9}, "C 2p": {"electrons_per_atom": 3.2, "centre_eV": null, "lower_mark_eV": null, "upper_mark_eV": -2.7}, "H 1s": {"electrons_per_atom": 0.6, "centre_eV": -5.72, "lower_mark_eV": -8.9, "upper_mark_eV": -3.6}, "S 3p": {"electrons_per_atom": 4.2, "centre_eV": -3.49, "lower_mark_eV": -7.5, "upper_mark_eV": -1.4}}, "shares_within_0.3_eV_of_the_valence_band_top_percent": {"C 2p": 49, "S 3p": 40, "H 1s": 4, "Ni 3d": 2, "the rest": 4}, "shares_within_0.3_eV_of_the_conduction_band_bottom_percent": {"S 3p": 54, "C 2p": 28, "Ni 3d": 14, "H 1s": 3, "the rest": 2}, "shares_of_the_highest_filled_state_percent": {"C 2p": 51, "S 3p": 41, "H 1s": 3, "the rest": 4}, "shares_of_the_lowest_empty_state_percent": {"S 3p": 57, "C 2p": 22, "Ni 3d": 17, "H 1s": 2, "the rest": 2}}, "structure": {"cell": {"a": 6.93, "b": 7.078, "c": 7.271, "alpha": 115.79, "beta": 117.19, "gamma": 93}, "sites": [["Ni", "1a", 0, 0, 0], ["C", "2i", 0.108, 0.2447, 0.7846], ["C", "2i", 0.1121, 0.7536, 0.2725], ["C", "2i", 0.2315, 0.3469, 0.7113], ["C", "2i", 0.2371, 0.647, 0.408], ["H", "2i", 0.1336, 0.2718, 0.5146], ["H", "2i", 0.1375, 0.4735, 0.3136], ["H", "2i", 0.2526, 0.524, 0.7914], ["H", "2i", 0.2632, 0.7297, 0.5884], ["H", "2i", 0.3995, 0.3248, 0.767], ["H", "2i", 0.4038, 0.6539, 0.429], ["S", "2i", 0.2403, 0.1227, 0.9431], ["S", "2i", 0.2418, 0.8786, 0.1864]], "relaxed_in": "r²SCAN+rVV10", "starting_structure": "a measured one from the Crystallography Open Database"}, "ground_state": {"method": "r²SCAN+rVV10", "program": "our DFT code", "energy_above_hull_meV_per_atom": 99, "magnetic_order": "none"}, "notes_on_the_results": {"notes": ["Part of C 2p lies far down, among the s bands, which pull its lower mark down to −12.0 eV, and can pull its centre too, which comes out at −6.10 eV, so neither is given as a value.", "The remaining notes are on the crystal's structure and ground state.", "Its volume ends 6% smaller than in the measured structure from which it began. The calculation leaves out thermal and zero-point expansion.", "In r²SCAN+rVV10, a gap as narrow as this crystal's is often half the real one, or less."]}, "run_times": {"this_property": ["Our DFT code, r²SCAN+rVV10 single point with density of states (25 atoms, 150 k-points, 900-point k-mesh for the density of states): 56 s on 16 vCPUs (AMD EPYC)."]}}